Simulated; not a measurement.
{"formula": "NaCuSe3", "space_group": "C2/c", "property": "relaxed structure and formation energy", "method": {"name": "r²SCAN", "program": "dft", "known_error": "On compounds other than oxides and halides in our tests, it missed measured formation enthalpies by 0.06 eV per atom and volumes by 1.6% on average. Its competing phases and elements may have used any of our builds. Put on one zero, their energies agreed within 0.13 meV per atom in nine of ten, but about one magnetic run in fifty ended in another state."}, "notes": ["A learned potential took the relaxation's first steps, and DFT finished it. No distortion of lower symmetry was looked for, except any that an order of spins or orbitals brings, so the crystal may be unstable against one.", "The hull is built from a list of measured and predicted phases of these elements, in the same method. Most of those were relaxed by a learned potential and then loosely by DFT, which in a few left the potential's cell as it was.", "In our tests the cohesive energies of 22 transition metals missed by 0.4 eV per atom on average, and a compound carries its elements' errors in proportion.", "The states at the Fermi level are averaged over about 0.1 eV.", "A label such as Se1 counts that element's sites, in the structure's order.", "The formation energy is relative to bcc Na, fcc Cu and trigonal Se.", "Our list of phases has no other structure of this formula, so none was compared."], "values": {"formation_energy_eV_per_atom": -0.414, "energy_above_hull_meV_per_atom": 78, "cohesive_energy_eV_per_atom": 2.93, "band_gap_eV": 0.0, "states_at_fermi_level_per_eV_per_atom": 0.3, "unenhanced_sommerfeld_coefficient_mJ_per_K2_per_mol_of_atoms": 0.71, "density_g_per_cm3": 4.57, "volume_Å3_per_atom": 23.5, "magnetic_order": "none", "dimensions_of_bonding": 3, "is_polar": false, "nearest_neighbours_Å": {"Cu–Se": 2.42, "Na–Cu": 3.01}, "neighbours": {"Na": "1 Cu at 3.01 Å and 9 Se at 3.08 to 3.69 Å [2 more Se at 4.11 Å]", "Cu": "5 Se (4 at 2.42 and 1 at 2.51 Å) and 1 Na at 3.01 Å [distorted CuSe₅ square pyramid]", "Se1": "1 Cu at 2.51 Å, 2 Se at 2.53 Å and 3 Na (1 at 3.17 and 2 at 3.69 Å)", "Se2": "2 Cu at 2.42 Å, 1 Se at 2.53 Å and 3 Na (1 at 3.08, 1 at 3.24 and 1 at 3.54 Å)"}, "shortest_distances_of_other_pairs_Å": {"Cu–Cu": 3.81}, "lowest_mixture_of_other_formulas": [{"formula": "NaSe2", "space_group": "I-42d", "share_of_atoms": 0.6, "formation_energy_eV_per_atom": -0.685, "structure_is_from": "the Materials Project"}, {"formula": "CuSe", "space_group": "P-3m1", "share_of_atoms": 0.4, "formation_energy_eV_per_atom": -0.203, "structure_is_from": "our own calculations"}], "energy_above_that_mixture_meV_per_atom": 78}, "structure": {"cell": {"a": 7.869, "b": 8.69, "c": 7.282, "beta": 109.31}, "sites": [["Na", "4e", 0, 0.2184, 0.25], ["Cu", "4e", 0, 0.5648, 0.25], ["Se", "4e", 0, 0.8534, 0.25], ["Se", "8f", 0.1998, 0.4805, 0.0787]], "relaxed_in": "r²SCAN", "before_relaxation": {"source": "a calculated one from the Alexandria database", "space_group": "C2/c", "cell": {"a": 7.938, "b": 8.847, "c": 7.373, "beta": 110.01}, "sites": [["Na", "4e", 0, 0.2183, 0.25], ["Cu", "4e", 0, 0.5632, 0.25], ["Se", "4e", 0, 0.8499, 0.25], ["Se", "8f", 0.2006, 0.4799, 0.0816]]}}, "notes_on_the_results": {"notes": ["Through its 9 Se, Na shares faces with 3 Cu, edges with 6 Na, and corners with 6 Na and 5 Cu. Through its 5 Se, Cu shares faces with 3 Na, edges with 2 Cu, and corners with 5 Na.", "No lower state came from starting with parallel or opposed spins."]}, "run_times": {"relaxation_and_ground_state": ["The learned potential PET-MAD, first guess at the structure, which DFT may not use (10 atoms): 11 s on 4 vCPUs (AMD EPYC).", "r²SCAN single point, 3 runs (10 atoms): from 18 s (45 k-points, spin-polarised) to 19 s (144 k-points, light settings) on 4 vCPUs (Intel Xeon), summing to 55 s.", "r²SCAN single point, 9 runs: from 9 s (10 atoms, 144 k-points, spin-polarised, light settings) to 37 s (20 atoms, 72 k-points, spin-polarised, light settings) on 16 vCPUs (Intel Xeon), summing to 3.2 min.", "r²SCAN relaxation (10 atoms, 192 k-points, 8 steps): 30 s on 16 vCPUs (Intel Xeon).", "r²SCAN single point with band energies (10 atoms, 245 k-points, bands at 298 k-points): 24 s on 16 vCPUs (Intel Xeon).", "Together these used 70 vCPU-minutes."]}}